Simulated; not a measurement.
{"material": "amorphous SiO₂/largely crystalline HfO₂ with an oxide layer of 50% Li and 50% Mg", "family": "dipole layers between amorphous silica and largely crystalline hafnia", "design": {"dopant": "Li", "codopant": "Mg", "share": 50}, "added_cations_1e14_per_cm2": {"Li": 3.63, "Mg": 3.63}, "method": "Learned potentials made this structure. NEP89 quenched the two films, and PET-MAD relaxed them, and then, with every mass set to 25 u, melted the middle of the stack at 5000 K, held it at 3200 K for 4.5 ps, cooled it to 1400 K in 9 ps and then to 100 K, and relaxed it. r²SCAN at 500 eV (PAW, Γ point, dipole correction) then relaxed it for up to 12 steps, towards 0.12 eV/Å. Atoms tagged 0 stayed where the potentials put them, and those tagged 2 moved as one body. The undoped stacks' and crystalline oxides' values were calculated beforehand in the DFT code, with the same PAW files. A threshold shift is the vacuum step of a blank, which is the same stack with a layer of HfO₂, less this stack's.", "check_against_measurements": "This method missed its check: for six elements, differences between mean shifts were 0.32 V off, where 0.25 was allowed and predicting no change gives 0.44. That supports a large change's direction, and not its size. The other quantities are unchecked. No measured shift was compared for Li.", "limits": "There is no silicon channel, gate metal or fixed charge, and the layer was put at the interface by hand. The potentials have no explicit long-range electrostatics. PET-MAD's energies favour large dipoles more than r²SCAN's do, so it probably exaggerates differences between layers. The slab's free faces can set its gap. The melt's height is fixed by an assumed volume for each oxide, which the added thickness mostly repeats.", "note": "This is one small glass. Its step scatters from glass to glass by 0.6 to 1.2 V, depending on the layer, so only the mean of many is a prediction. A state's shares are as the DFT code divides it among the atoms, and another division would give other shares.", "zero_of_the_shifts": "The blank only adds HfO₂ to HfO₂, which should shift nothing, yet its vacuum step lies 0.26 ± 0.05 V from that of the stack with no layer, for an unknown cause. So the zero of these shifts is unsure by about that much, and those from the blank were mostly more negative than the measured ones.", "threshold_shift_of_all_cells_V": {"mean": -0.678, "standard_error": 0.085, "cells": 128, "mean_from_the_stack_with_no_layer": -0.414}, "r2SCAN": {"vacuum_step_hafnia_less_silica_eV": 1.178, "slab_gap_eV": 3.032, "highest_filled_state_shares": {"O": 0.96, "Si": 0.0, "Hf": 0.04, "Li": 0.0, "Mg": 0.0}, "lowest_empty_state_shares": {"O": 0.63, "Si": 0.22, "Hf": 0.0, "Li": 0.15, "Mg": 0.0}, "threshold_shift_V": -3.039, "largest_force_left_eV_per_angstrom": 0.117, "dopants": {"Li": {"effective_coordination_number": 2.76, "oxygen_bond_angstrom": 1.936, "share_of_its_oxygens_on_Si": 0.75, "share_of_its_oxygens_on_Hf": 0.67}, "Mg": {"effective_coordination_number": 3.96, "oxygen_bond_angstrom": 2.012, "share_of_its_oxygens_on_Si": 0.38, "share_of_its_oxygens_on_Hf": 0.88}}, "Si_O_Si_bridges": 39, "oxygens_on_one_Si": 18, "O_O_bonds": 0}, "structure_from_the_learned_potentials": {"cell_angstrom": [10.5, 10.5, 28.0], "elements": "O O O O Si O Si O O O O O Si O O Si Si Si O Si Si O O O Si O Si O O Si O O O Si O O O O O Si Si O O Si O O O O O Si Si O O O O O O Si Si O Si O O O Si Si O O Si O O Si O Hf Hf O O O O O O O O O O O O Hf O O Hf Hf O O O Hf Hf O O Hf O Hf Hf O Hf Hf Hf Hf O O Hf O Hf O O O O O O O O O O Hf O O O O Hf Hf Hf Hf O O O O Hf O Hf O O Hf O O O O Li Mg O O Li Mg Li O Li Mg O Mg", "tags": "01001111001000010100011011110001001000001110110010001011111100011010110121211222221112211222122211121112112111222212111121112122211212222221211111111111111111", "positions_angstrom": [[7.958, 3.794, 7.796], [6.381, 8.979, 10.19], [5.118, 6.359, 5.496], [9.864, 5.05, 6.246], [3.117, 9.208, 9.793], [0.852, 3.364, 10.094], [4.409, 3.832, 10.457], [5.548, 0.708, 11.365], [9.252, 0.925, 7.948], [0.346, 1.408, 5.815], [7.617, 7.831, 13.282], [6.62, 9.999, 7.81], [1.799, 3.466, 8.759], [5.679, 4.941, 7.585], [5.818, 0.955, 5.637], [4.104, 6.707, 11.538], [1.825, 1.175, 6.492], [7.348, 9.418, 13.607], [1.164, 7.209, 6.703], [4.845, 2.131, 6.188], [5.746, 4.946, 5.952], [6.004, 3.697, 9.849], [9.68, 2.152, 14.076], [1.703, 10.051, 6.498], [10.327, 4.147, 11.112], [6.492, 5.769, 17.081], [10.462, 1.78, 15.439], [7.633, 5.282, 12.482], [5.318, 7.782, 7.826], [0.31, 5.913, 7.277], [3.46, 8.271, 6.151], [0.191, 4.539, 12.673], [8.858, 8.914, 8.977], [5.643, 9.071, 8.759], [3.723, 7.902, 10.491], [2.117, 8.838, 8.576], [7.311, 4.863, 5.488], [4.976, 3.59, 5.436], [1.847, 2.175, 7.78], [2.095, 8.552, 6.978], [9.576, 7.15, 9.942], [2.194, 9.961, 10.872], [7.749, 0.723, 9.931], [9.296, 1.217, 6.318], [0.322, 9.944, 12.696], [3.334, 3.445, 9.303], [4.357, 10.012, 9.077], [9.771, 6.56, 8.303], [8.136, 7.075, 10.705], [6.4, 3.652, 8.269], [5.002, 7.804, 6.226], [8.697, 2.614, 5.742], [0.223, 8.088, 10.767], [8.28, 0.032, 5.769], [10.262, 0.212, 10.279], [5.859, 10.05, 13.755], [5.635, 6.938, 11.993], [9.025, 0.001, 9.241], [6.825, 10.376, 10.944], [8.427, 4.873, 15.238], [6.719, 10.214, 6.173], [3.318, 1.574, 5.914], [5.481, 2.404, 7.698], [4.423, 3.061, 11.852], [0.617, 9.664, 11.157], [8.514, 4.124, 6.3], [9.018, 3.254, 11.359], [6.064, 8.851, 5.548], [7.253, 6.775, 12.088], [8.197, 9.788, 14.902], [1.253, 4.799, 8.01], [7.938, 5.102, 16.815], [6.428, 2.454, 20.74], [0.26, 9.44, 18.0], [7.893, 2.452, 22.133], [2.975, 8.68, 14.683], [10.494, 4.024, 18.867], [1.175, 5.954, 20.744], [1.175, 9.459, 20.74], [1.178, 2.457, 20.75], [9.151, 9.467, 20.542], [3.939, 7.708, 22.499], [8.695, 9.205, 17.74], [5.512, 9.614, 16.762], [7.876, 3.658, 17.614], [6.745, 4.2, 22.562], [3.902, 9.468, 20.544], [8.676, 3.845, 13.514], [5.039, 0.796, 18.906], [3.937, 4.206, 22.51], [5.315, 7.702, 21.034], [7.898, 5.951, 22.132], [5.164, 4.077, 18.856], [1.5, 7.707, 22.552], [9.153, 2.455, 20.551], [5.309, 0.704, 21.032], [2.651, 6.393, 14.911], [9.405, 1.234, 16.554], [7.608, 1.227, 18.44], [0.059, 0.707, 21.035], [3.936, 6.661, 16.34], [4.663, 5.943, 18.009], [4.222, 9.532, 18.352], [6.75, 7.702, 22.558], [5.351, 1.71, 13.055], [7.502, 10.422, 16.712], [7.898, 9.456, 22.129], [9.309, 2.314, 18.397], [0.073, 0.786, 18.904], [2.949, 6.565, 12.664], [2.647, 5.954, 22.129], [6.425, 9.454, 20.744], [2.646, 2.456, 22.138], [9.185, 4.206, 22.506], [10.319, 5.73, 10.559], [1.493, 0.704, 22.561], [1.224, 0.782, 15.099], [0.196, 8.775, 16.104], [2.359, 9.621, 17.815], [9.157, 6.101, 17.302], [9.184, 0.704, 22.507], [0.312, 7.613, 18.868], [7.024, 2.72, 13.204], [0.796, 5.728, 18.156], [6.742, 0.704, 22.558], [2.677, 5.093, 18.313], [3.935, 0.707, 22.506], [1.497, 4.208, 22.564], [0.062, 7.707, 21.03], [5.978, 2.36, 17.869], [1.15, 9.292, 14.468], [0.061, 4.204, 21.038], [5.0, 7.714, 18.889], [9.152, 5.957, 20.546], [9.189, 7.708, 22.5], [3.905, 5.952, 20.546], [2.646, 9.459, 22.128], [3.902, 2.459, 20.552], [5.31, 4.201, 21.037], [6.385, 1.622, 16.143], [6.426, 5.95, 20.747], [2.765, 2.661, 15.506], [3.037, 4.427, 14.749], [7.867, 10.132, 12.196], [1.151, 6.059, 16.239], [0.807, 2.986, 16.134], [7.203, 3.622, 11.32], [4.458, 9.925, 15.086], [0.688, 7.29, 13.982], [3.805, 2.539, 17.144], [8.542, 7.477, 18.523], [3.203, 3.27, 18.849], [9.422, 1.004, 12.471], [4.112, 5.395, 10.613], [8.704, 8.028, 7.447], [9.992, 6.904, 15.588], [3.898, 1.35, 14.419], [0.919, 6.41, 12.272]]}, "structure_after_r2SCAN": {"cell_angstrom": [10.5, 10.5, 28.0], "elements": "O O O O Si O Si O O O O O Si O O Si Si Si O Si Si O O O Si O Si O O Si O O O Si O O O O O Si Si O O Si O O O O O Si Si O O O O O O Si Si O Si O O O Si Si O O Si O O Si O Hf Hf O O O O O O O O O O O O Hf O O Hf Hf O O O Hf Hf O O Hf O Hf Hf O Hf Hf Hf Hf O O Hf O Hf O O O O O O O O O O Hf O O O O Hf Hf Hf Hf O O O O Hf O Hf O O Hf O O O O Li Mg O O Li Mg Li O Li Mg O Mg", "tags": "01001111001000010100011011110001001000001110110010001011111100011010110121211222221112211222122211121112112111222212111121112122211212222221211111111111111111", "positions_angstrom": [[7.958, 3.794, 7.796], [6.394, 8.976, 10.177], [5.118, 6.359, 5.496], [9.864, 5.05, 6.246], [3.127, 9.2, 9.791], [0.864, 3.364, 10.085], [4.424, 3.815, 10.454], [5.57, 0.696, 11.36], [9.252, 0.925, 7.948], [0.346, 1.408, 5.815], [7.647, 7.827, 13.263], [6.62, 9.999, 7.81], [1.799, 3.466, 8.759], [5.679, 4.941, 7.585], [5.818, 0.955, 5.637], [4.15, 6.694, 11.494], [1.825, 1.175, 6.492], [7.43, 9.419, 13.578], [1.164, 7.209, 6.703], [4.845, 2.131, 6.188], [5.746, 4.946, 5.952], [6.018, 3.688, 9.841], [9.782, 2.186, 14.032], [1.703, 10.051, 6.498], [10.344, 4.166, 11.086], [6.68, 5.819, 17.004], [10.604, 1.807, 15.374], [7.646, 5.279, 12.476], [5.318, 7.782, 7.826], [0.31, 5.913, 7.277], [3.46, 8.271, 6.151], [0.229, 4.545, 12.641], [8.858, 8.914, 8.977], [5.643, 9.071, 8.759], [3.744, 7.884, 10.452], [2.117, 8.838, 8.576], [7.311, 4.863, 5.488], [4.976, 3.59, 5.436], [1.847, 2.175, 7.78], [2.095, 8.552, 6.978], [9.604, 7.159, 9.948], [2.218, 9.96, 10.869], [7.752, 0.723, 9.908], [9.296, 1.217, 6.318], [0.345, 9.972, 12.675], [3.337, 3.431, 9.302], [4.357, 10.012, 9.077], [9.771, 6.56, 8.303], [8.159, 7.064, 10.69], [6.4, 3.652, 8.269], [5.002, 7.804, 6.226], [8.697, 2.614, 5.742], [0.246, 8.111, 10.739], [8.28, 0.032, 5.769], [10.297, 0.216, 10.236], [5.952, 10.065, 13.724], [5.673, 6.941, 11.943], [9.033, -0.0, 9.241], [6.845, 10.372, 10.933], [8.568, 4.906, 15.182], [6.719, 10.214, 6.173], [3.318, 1.574, 5.914], [5.481, 2.404, 7.698], [4.47, 3.054, 11.849], [0.633, 9.68, 11.142], [8.514, 4.124, 6.3], [9.021, 3.304, 11.3], [6.064, 8.851, 5.548], [7.283, 6.77, 12.078], [8.334, 9.807, 14.826], [1.253, 4.799, 8.01], [8.122, 5.154, 16.763], [6.679, 2.515, 20.653], [0.458, 9.507, 17.951], [8.143, 2.513, 22.046], [3.11, 8.693, 14.59], [10.726, 4.069, 18.785], [1.425, 6.016, 20.657], [1.426, 9.52, 20.653], [1.428, 2.519, 20.663], [9.401, 9.529, 20.456], [4.19, 7.769, 22.412], [8.896, 9.235, 17.678], [5.71, 9.651, 16.701], [8.086, 3.71, 17.548], [6.996, 4.261, 22.475], [4.153, 9.53, 20.457], [8.739, 3.852, 13.498], [5.267, 0.852, 18.819], [4.188, 4.267, 22.423], [5.566, 7.764, 20.947], [8.148, 6.012, 22.045], [5.375, 4.139, 18.766], [1.751, 7.768, 22.465], [9.404, 2.516, 20.464], [5.56, 0.766, 20.945], [2.818, 6.406, 14.883], [9.572, 1.229, 16.485], [7.819, 1.282, 18.366], [0.31, 0.769, 20.948], [4.139, 6.701, 16.256], [4.865, 6.008, 17.946], [4.428, 9.595, 18.293], [7.001, 7.764, 22.471], [5.439, 1.7, 13.064], [7.69, 10.455, 16.672], [8.148, 9.517, 22.042], [9.535, 2.369, 18.32], [0.308, 0.857, 18.816], [3.016, 6.54, 12.629], [2.898, 6.016, 22.042], [6.675, 9.515, 20.657], [2.896, 2.517, 22.051], [9.436, 4.268, 22.419], [10.368, 5.75, 10.538], [1.744, 0.766, 22.474], [1.369, 0.834, 14.991], [0.391, 8.835, 16.058], [2.574, 9.68, 17.719], [9.34, 6.148, 17.245], [9.435, 0.765, 22.42], [0.535, 7.673, 18.785], [7.111, 2.705, 13.161], [1.002, 5.779, 18.109], [6.993, 0.766, 22.471], [2.885, 5.162, 18.234], [4.186, 0.769, 22.419], [1.747, 4.27, 22.477], [0.313, 7.768, 20.944], [6.19, 2.416, 17.796], [1.292, 9.321, 14.406], [0.312, 4.265, 20.951], [5.222, 7.778, 18.803], [9.403, 6.018, 20.46], [9.44, 7.77, 22.413], [4.155, 6.013, 20.459], [2.897, 9.52, 22.041], [4.153, 2.521, 20.465], [5.56, 4.262, 20.95], [6.573, 1.665, 16.069], [6.677, 6.012, 20.66], [2.89, 2.674, 15.486], [3.173, 4.436, 14.721], [7.927, 10.106, 12.144], [1.324, 6.118, 16.184], [0.924, 3.009, 16.105], [7.204, 3.637, 11.335], [4.576, 9.925, 15.083], [0.777, 7.347, 13.926], [3.971, 2.581, 17.083], [8.776, 7.519, 18.499], [3.417, 3.34, 18.79], [9.461, 0.946, 12.564], [4.149, 5.387, 10.566], [8.7, 7.997, 7.481], [10.163, 6.983, 15.572], [4.018, 1.359, 14.416], [0.992, 6.392, 12.278]]}, "run_times": ["melt and quench of 2 cells with the learned potential PET-MAD, 64 runs (158 atoms): 2,810 to 4,881 s each on 4 vCPUs (AMD EPYC, Intel Xeon).", "r²SCAN relaxation, 128 runs (158 atoms): 86 to 916 s each on 16 vCPUs (AMD EPYC, Intel Xeon).", "HSE06 single point, 4 runs (158 atoms): 367 to 1,049 s each on 16 vCPUs (AMD EPYC, Intel Xeon)."]}